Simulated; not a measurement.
{"formula": "Cr2SiO4", "space_group": "Fddd", "property": "electronic permittivity and Born charges", "method": {"name": "HSE06 perturbation theory, with the ions held, on the structure from r²SCAN+U (U = 1 eV on Cr), in its magnetic order", "program": "dft", "known_error": "In our tests of HSE06 on 15 magnetic insulators, beside four in which it gave no value or didn't finish, the electronic permittivity was typically 6% from the measured one, and no crystal's mean error was much over 10%, except in two compounds of Eu, whose values were 20 and 51% too high."}, "notes": ["The indices and the reflectance, at normal incidence, hold well below the gap and above the vibrations, and the polarisability is by Clausius and Mossotti's relation. A single permittivity is a mean over directions, and the single index and the reflectance follow from the mean electronic permittivity. The principal indices are listed lowest first, and the birefringence is their spread.", "Tensors have x along a and y in the plane of a and b, and a Born tensor is that of the atom at its site's listed position, with a row for each direction of the field.", "The structure's stability wasn't tested in HSE06.", "The remaining notes are on the crystal's structure and ground state.", "In our tests on oxides, the gap in r²SCAN with a U missed measured ones by 0.5 eV on average, and was about as often too wide as too narrow.", "r²SCAN+U can choose the wrong magnetic order, or give one to a crystal that really has none."], "caution": "The crystal's structure or ground state is in some doubt; see the notes after the results.", "values": {"electronic_permittivity": 3.76, "refractive_index": 1.94, "principal_refractive_indices": [1.894, 1.918, 2.006], "birefringence": 0.112, "reflectance_below_the_gap": 0.102, "electronic_polarisability_Å3_per_formula_unit": 8.81, "electronic_permittivity_tensor": [[3.59, 0, 0], [0, 4.02, 0], [0, 0, 3.68]], "born_charges_e": [{"site": "Cr", "mean": 2.21, "tensor": [[2.2, 0, 0.27], [0, 1.66, 0], [0.23, 0, 2.77]]}, {"site": "Si", "mean": 3.45, "tensor": [[3.83, 0, 0], [0, 3.55, 0], [0, 0, 2.96]]}, {"site": "O", "mean": -1.97, "tensor": [[-2.06, 0.31, -0.2], [0.21, -1.72, 0.38], [-0.23, 0.3, -2.12]]}]}, "structure": {"origin_choice": 2, "cell": {"a": 5.686, "b": 9.687, "c": 11.179}, "sites": [["Cr", "16f", 0.125, 0.4827, 0.125], ["Si", "8a", 0.125, 0.125, 0.125], ["O", "32h", 0.0434, 0.2706, 0.4509]], "relaxed_in": "r²SCAN+U (U = 1 eV on Cr)", "starting_structure": "a measured one from the Crystallography Open Database"}, "ground_state": {"method": "r²SCAN+U", "program": "dft", "energy_above_hull_meV_per_atom": 90, "magnetic_order": "antiferromagnetic"}, "notes_on_the_results": {"notes": ["The remaining notes are on the crystal's structure and ground state.", "The lowest calculated mixture of competing phases rests on the fitted energy of Cr, with which that metal's compounds are usually off by 0.1 eV for each of its atoms, and seldom by over 0.3. Alloys and other metal-rich compounds of Cr are left out in r²SCAN+U, and one of them might lower the mixture."]}, "run_times": {"this_property": ["HSE06 single point (14 atoms, 32 k-points, spin-polarised): 70 s on 16 vCPUs (AMD EPYC).", "HSE06 DFPT permittivity and Born charges with their ground state (14 atoms, 32 k-points, spin-polarised): 12 min on 16 vCPUs (AMD EPYC).", "Together these used 3.4 vCPU-hours."]}}